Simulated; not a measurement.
{"formula": "La2AuZn", "space_group": "Pmma", "property": "electric field gradients and quadrupole couplings", "method": {"name": "r²SCAN", "program": "dft", "known_error": "These runs use's own PAW data, which differ from the ground state's."}, "notes": ["The gradients are for atoms at rest. Vzz is the tensor's principal value of largest size. A coupling is the size of eQVzz/h, for the isotope's tabulated quadrupole moment Q (Stone, IAEA, INDC(NDS)-0833, 2021). A site's number counts its element's sites in the structure's order.", "Spin–orbit coupling is left out, which can move the gradients at and beside Au. In our tests it moved some heavy elements' by next to nothing, and Bi's in Bi₂Se₃ by over half."], "caution": "Some of these results are doubtful; see the notes after them.", "values": {"sites": {"La1": {"Vzz_1e21_V_per_m2": 1.68, "asymmetry": 0.29, "isotope": "139La", "quadrupole_coupling_size_MHz": 8.38, "highest_NQR_line_MHz": 1.78}, "La2": {"Vzz_1e21_V_per_m2": 1.21, "asymmetry": 0.9, "isotope": "139La", "quadrupole_coupling_size_MHz": 6.01, "highest_NQR_line_MHz": 1.18}, "Au": {"Vzz_1e21_V_per_m2": -4.6, "asymmetry": 0.33, "Vzz_axis": "along a", "isotope": "197Au", "quadrupole_coupling_size_MHz": 60.9, "highest_NQR_line_MHz": 31.0}, "Zn": {"Vzz_1e21_V_per_m2": -0.45, "asymmetry": 0.88, "isotope": "67Zn", "quadrupole_coupling_size_MHz": 1.32, "highest_NQR_line_MHz": 0.357}}}, "structure": {"cell": {"a": 5.302, "b": 3.784, "c": 10.638}, "sites": [["La", "2e", 0.25, 0, 0.1245], ["La", "2e", 0.25, 0, 0.628], ["Au", "2f", 0.25, 0.5, 0.8702], ["Zn", "2f", 0.25, 0.5, 0.3869]], "relaxed_in": "r²SCAN", "starting_structure": "a calculated one from the Alexandria database"}, "ground_state": {"method": "r²SCAN", "program": "dft", "energy_above_hull_meV_per_atom": 24, "magnetic_order": "none"}, "notes_on_the_results": {"notes": ["At Au, a coarser mesh of k-points changes the gradient by 7%.", "By Löwdin's projections in the DFT code, Au's d orbitals hold 9.59 electrons, and dxy + dx²−y² − (dxz + dyz)/2 − dz² is 0.00, with z along the axis of Vzz. These counts move charge from anions to cations, so they compare only between sites with like neighbours, and to about 0.03 electron. A positive imbalance makes Vzz more positive, but uneven p orbitals, which aren't counted, often outweigh it.", "The gradient at Au is less sure than the known error says. Those of linear gold(I) were 11 to 38% too small, and those of square-planar gold(III) up to 1.9 mm/s off, most of all where the measured one is near zero.", "At La1, La2 and Zn, a coarser mesh of k-points may change the gradient by up to a quarter, or by 0.04 × 10²¹ V/m² where it is small.", "Where the asymmetry is near 1, Vzz's sign and axis say little.", "The remaining notes are on the crystal's structure and ground state.", "Learned potentials relaxed some other structures of this formula and put them higher, and DFT didn't calculate them, so one may still be lower."]}, "run_times": {"this_property": ["r²SCAN single point with electric field gradients (8 atoms, 1,872 k-points): 93 s on 4 vCPUs (Intel Xeon).", "r²SCAN single point with electric field gradients on a coarser k-mesh as a check (8 atoms, 864 k-points): 89 s on 4 vCPUs (Intel Xeon).", "r²SCAN single point (8 atoms, 420 k-points): 35 s on 4 vCPUs (AMD EPYC).", "Together these used 14 vCPU-minutes."]}}